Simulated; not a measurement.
{"formula": "CsYPuI6", "space_group": "P312", "property": "relaxed structure and formation energy", "method": {"name": "r²SCAN+U (U = 1 eV on Pu)", "program": "dft", "known_error": "On 18 oxides and halides of Np and Pu in our tests, each left out of the fit of its elements' energies, it missed measured formation enthalpies by 0.04 eV per atom on average, but, partly against estimated enthalpies, it put some halides 0.05 to 0.27 too low."}, "notes": ["A learned potential took the relaxation's first steps, and DFT finished it. No distortion of lower symmetry was looked for, except any that an order of spins or orbitals brings, so the crystal may be unstable against one.", "The values with spin–orbit coupling rest on a further run, with no atom moved and the spins started along c. All the others leave it out.", "The hull is built from a list of measured and predicted phases of these elements, in the same method. Most of those were relaxed by a learned potential and then loosely by DFT, which in a few left the potential's cell as it was.", "The energies of the metals with a U, and of O₂, F₂ and Cl₂, each have a shift that is fitted to measured formation enthalpies.", "The density takes Pu's mass number as 244.", "Our list of phases has no other structure of this formula, so none was compared.", "The moments on plutonium are the spins alone, without the orbital moment, which opposes the spin and is usually as large or larger. The real moments on plutonium, and their order, may be quite different, or they may vanish. With five 5f electrons plutonium's real moment is about 1 μB at most, and with six it is zero, so a larger spin here doesn't mean a larger real moment.", "Plutonium has no stable isotope, so this crystal is radioactive.", "Its two gaps alone don't show whether spin–orbit coupling has inverted the bands.", "The formation energy isn't corrected for spin–orbit coupling.", "In our tests on NpO₂ and PuO₂, the gap in r²SCAN+U was 0.9 to 1.4 eV too narrow (against the measured gaps in McCleskey et al., J. Appl. Phys. 113, 013515, 2013).", "With spin–orbit coupling a gap in r²SCAN+U is usually too narrow, unless the bands are inverted, so it needn't be nearer the real one than the gap without.", "r²SCAN+U can choose the wrong magnetic order, or give one to a crystal that really has none."], "caution": "Some of these results are doubtful; see the notes after them.", "structure": {"cell": {"a": 8.048, "c": 8.672}, "sites": [["Cs", "1a", 0, 0, 0], ["Y", "1d", "1/3", "2/3", 0.5], ["Pu", "1f", "2/3", "1/3", 0.5], ["I", "6l", 0.0176, 0.3723, 0.2922]], "relaxed_in": "r²SCAN+U (U = 1 eV on Pu)", "before_relaxation": {"source": "a calculated one from the Alexandria database", "space_group": "P312", "cell": {"a": 8.025, "c": 8.761}, "sites": [["Cs", "1a", 0, 0, 0], ["Y", "1d", "1/3", "2/3", 0.5], ["Pu", "1f", "2/3", "1/3", 0.5], ["I", "6l", 0.0132, 0.3735, 0.2929]]}}, "values": {"formation_energy_eV_per_atom": -1.622, "energy_above_hull_meV_per_atom": 16, "band_gap_eV": 0.76, "gap_is_direct": false, "least_direct_gap_eV": 0.81, "density_g_per_cm3": 4.19, "volume_Å3_per_atom": 54.05, "magnetic_order": "ferromagnetic", "kind_of_order_is_decided_in_this_method": false, "net_moment_μB_per_formula_unit": 6.0, "band_gap_with_spin_orbit_eV": 0.46, "dimensions_of_bonding": 3, "is_polar": false, "nearest_neighbours_Å": {"Y–I": 3.05, "Pu–I": 3.23, "Cs–I": 3.87}, "neighbours": {"Cs": "6 I at 3.87 Å [CsI₆ octahedron, angles 82 to 101°]", "Y": "6 I at 3.05 Å [YI₆ octahedron, angles 88 to 95°]", "Pu": "6 I at 3.23 Å [PuI₆ octahedron, angles 82 to 95°]", "I": "1 Y at 3.05 Å, 1 Pu at 3.23 Å and 1 Cs at 3.87 Å"}, "lowest_mixture_of_other_formulas": [{"formula": "Cs3Y2I9", "space_group": "P6_3/mmc", "share_of_atoms": 0.518, "formation_energy_eV_per_atom": -1.741}, {"formula": "PuI2", "space_group": "P6_3mc", "share_of_atoms": 0.333, "formation_energy_eV_per_atom": -1.474, "structure_is_by_analogy": true}, {"formula": "YI3", "space_group": "R-3", "share_of_atoms": 0.148, "formation_energy_eV_per_atom": -1.65, "structure_is_from": "the Materials Project"}], "energy_above_that_mixture_meV_per_atom": 16}, "notes_on_the_results": {"notes": ["Through its 6 I, Y shares edges with 3 Pu. Through its 6 I, Pu shares edges with 3 Y. That count leaves out Cs.", "The formation energy is relative to bcc Cs, hcp Y (ferromagnetic in r²SCAN, unlike the real metal; the moments lower that metal by about 40 meV per Y atom), Pu's fitted energy and solid I₂.", "The magnetic order is undecided, since the lowest states are too close to rank with confidence. The spins lie 8.0 Å or more apart and hardly couple, so they would be paramagnetic at all but the lowest temperatures.", "Occupations of the f shells' natural orbitals, out of 1 for each spin, with U = 1 eV on Pu: Pu, majority 1.00 × 2, 0.99 × 2, 0.95 × 2, 0.00 and minority 0.01 × 6, 0.00. These 5f orbitals are found without spin–orbit coupling, which would mix them, so the real states are combinations of them.", "The electrons with a U may settle in several states, and this is the lowest that a search found in this cell.", "The band gap is indirect, from a point near k = (0, 0, 0.22) to a point near k = (0.65, −0.33, 0.48). Both edges of the gap belong to the majority spin. The least direct gap within one spin lies at a point near k = (0.65, −0.32, 0.49). Here k is in the reciprocal axes of the conventional cell."]}, "run_times": {"relaxation_and_ground_state": ["The learned potential PET-OMat, first guess at the structure, which DFT may not use (9 atoms): 15 s on 4 vCPUs (AMD EPYC).", "r²SCAN+U single point, 10 runs (spin-polarised): from 29 s (9 atoms, 12 k-points, light settings) to 3.9 min (9 atoms, 96 k-points) on 4 vCPUs (Intel Xeon), summing to 16 min.", "r²SCAN+U single point, 2 runs (18 atoms, spin-polarised, light settings): 44 s (24 k-points) and 87 s (32 k-points) on 16 vCPUs (Intel Xeon).", "r²SCAN+U search for the lowest filling of the orbitals, 2 runs (9 atoms, 2×2×2 k-mesh, spin-polarised, light settings): 26 to 31 s each on 4 vCPUs (Intel Xeon).", "r²SCAN+U relaxation, 3 runs (spin-polarised): from 90 s (9 atoms, 96 k-points, 2 steps) to 3.0 min (9 atoms, 4×4×4 k-mesh, 8 steps) on 16 vCPUs (Intel Xeon), summing to 7.5 min.", "r²SCAN+U single point with band energies, 3 runs (9 atoms, 96 k-points, spin-polarised): from 93 s (bands at 19 k-points) to 97 s (bands at 55 k-points) on 16 vCPUs (Intel Xeon), summing to 4.8 min.", "r²SCAN+U single point with band energies (9 atoms, 3×3×3 k-mesh, bands at 12 k-points, spin-polarised): 1.9 min on 4 vCPUs (Intel Xeon).", "r²SCAN+U+SOC single point with band energies, 2 runs (9 atoms, 3×3×3 k-mesh): 3.8 min (bands at 12 k-points) and 12 min (with a search for the band edges over many further k-points) on 16 vCPUs (Intel Xeon).", "Together these used 9.4 vCPU-hours."]}}